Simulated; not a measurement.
{"formula": "Sr2IrP", "space_group": "Amm2", "property": "plasma frequency and Fermi velocity", "method": {"name": "r²SCAN+rVV10", "program": "The DFT code and BoltzTraP2 26.3.1", "known_error": "In our tests on 28 metals, its plasma frequencies missed the measured ones by 13% in the median and were mostly too high, most of all in the magnets Fe and FeSn, at 1.7 and 2.6 times the measured."}, "notes": ["BoltzTraP2 interpolated the bands from 822 irreducible k-points. The sums over the Fermi surface are at 300 K, without spin–orbit coupling. The plasma frequency is Drude's, unscreened. All electrons are taken to have one mean free path λ, which isn't calculated. Correlations that make electrons heavier are left out."], "values": {"plasma_frequency_eV": 2.01, "rms_fermi_velocity_1e5_m_per_s": 3.84, "resistivity_times_mean_free_path_1e-16_ohm_m2": 50.5, "lowest_plasma_frequency_eV": 1.02, "highest_plasma_frequency_eV": 3.14, "resistivity_times_mean_free_path_along_best_axis_1e-16_ohm_m2": 22.1, "resistivity_times_mean_free_path_along_worst_axis_1e-16_ohm_m2": 158}, "structure": {"cell": {"a": 4.4, "b": 4.693, "c": 9.983}, "sites": [["Sr", "2a", 0, 0, 0], ["Sr", "2b", 0.5, 0, 0.2981], ["Ir", "2a", 0, 0, 0.6879], ["P", "2b", 0.5, 0, 0.6125]], "relaxed_in": "r²SCAN+rVV10", "starting_structure": "a calculated one from the Alexandria database"}, "ground_state": {"method": "r²SCAN+rVV10", "program": "dft", "energy_above_hull_meV_per_atom": 111, "magnetic_order": "none"}, "notes_on_the_results": {"notes": ["The plasma frequency is 3.14 eV along a, 1.10 along c and 1.02 along b, with a root mean square of 2.01. On their own k-mesh, these sums have 0.27 states per eV and atom at the Fermi level.", "The resistivity times λ is 22.1 × 10⁻¹⁶ Ω m² along a, 126 along b and 158 along c, with a harmonic mean of 50.5."]}, "run_times": {"this_property": ["r²SCAN+rVV10 single point with band energies (4 atoms, 420 k-points, bands at 125 k-points): 23 s on 4 vCPUs (Intel Xeon).", "r²SCAN+rVV10 single point with band energies, 4 runs (4 atoms, 420 k-points): from 7 s (bands at 323 k-points) to 19 s (bands at 320 k-points) on 16 vCPUs (Intel Xeon), summing to 57 s.", "BoltzTraP2, band interpolation and Boltzmann transport, 3 runs (4 atoms, 2 bands): from 3 s (125 irreducible k-points) to 5 s (822 irreducible k-points) on 4 vCPUs (AMD EPYC), summing to 11 s.", "Together these used 17 vCPU-minutes."]}}